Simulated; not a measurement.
{"material": "LaAl₀.₇₅Lu₀.₂₅O₃/KTaO₃ on LaAl₀.₇₅Lu₀.₂₅O₃(001)", "family": "junctions of perovskite oxides", "design": {"substrate": "LaAl0.75Lu0.25O3", "face": "001", "first": "LaAl0.75Lu0.25O3", "second": "KTaO3"}, "junction": "LaAl₀.₇₅Lu₀.₂₅O₃/KTaO₃ on LaAl₀.₇₅Lu₀.₂₅O₃(001)", "structure": "perovskite", "substrate": "LaAl₀.₇₅Lu₀.₂₅O₃", "face": "(001)", "method": {"program": "dft", "version": "0.2.0 for most permittivities and relaxations of superlattices", "settings": "PAW at 520 eV. Each layer is relaxed in r²SCAN as a strained bulk crystal. Its band edges are those of a dielectric-dependent hybrid, which is PBE0 with its share of exact exchange set once to the inverse of the layer's electronic permittivity in r²SCAN. r²SCAN adds the shifts from a finer k-mesh and from spin–orbit coupling. The potentials at the atoms of an r²SCAN superlattice line up the two layers, whose middles are held while the interfaces relax, and the barriers are the mean of its two interfaces'."}, "check_against_measurements": {"summary": "The barrier for holes was compared with five measured junctions (Schafranek et al., 2011; Treske et al., 2015; Baniecki et al., 2017; Kim et al., 2019; Hoffmann et al., 2026), which are too few for a verdict. Two of the five are photoemission values that their authors think 0.3 and 0.4 eV too small, and two more junctions were left out since laboratories disagree. Its mean error was 0.58 eV in a value, more than the measured values' mean size of 0.34 eV, and 0.43 eV in a change between two junctions, which beats predicting no change (0.73 eV) only through one of the five. Two barriers calculated as 1.1 eV were measured as 0.16 and 0.30 eV, and one calculated as −0.54 eV as 0.15 eV. HSE06, which hadn't been chosen beforehand, did better on the same five, with 0.37 eV in a value and 0.16 eV in a change. The barrier for electrons did worse than predicting no change, with a mean error of 1.2 eV on six junctions, whose values were derived from valence offsets and gaps, or from tunnelling fits that their authors call underestimates (Kim et al., 2017 and 2019; Cho et al., 2021). Alloys and the gaps are unchecked.", "properties": {"barrier for holes": {"bar": "missed, with too few cases, an error in a change of 0.43 eV, against a bar of 0.35 and 0.73 for predicting no change, and an error in a value of 0.58 eV, against a bar of 0.17", "least_change_taken_as_resolved": "0.75 eV"}}, "failed": {"barrier for electrons": "an error in a change of 0.83 eV, against a bar of 0.13 and 0.27 for predicting no change"}}, "warnings": "An alloy is one small ordered cell, the interfaces are undoped, and the atoms don't vibrate. Whether a layer could be grown, or would relax its strain, separate or take another structure, is untested. Each bulk layer keeps a centre of inversion, so a ferroelectric is calculated unpolarised. The superlattice's free planes can polarise. In five junctions with a titanate, barring their moves in the plane changed the r²SCAN line-up by up to 0.05 eV. Relaxed in the DFT code's r²SCAN, eleven alloys' lattice constants lay from 0.1% below to 0.8% above the interpolated ones, so an alloy's strains can be out by that much. Two B cations in equal amounts are in rock-salt order, whose gap may be far from a random alloy's. The layers share an AO plane at one interface and a BO₂ plane at the other, and the barriers are the mean of the two. Those planes leave no charge even where the cations' valences differ, so any electron gas is left out.", "definitions": "The barrier for electrons is the second layer's conduction edge less the first's, and that for holes is the first's valence edge less the second's. Of the four methods, the last is the result, and the only one that the check against measurements speaks of. The substrate only sets the lattice in the plane. Strain is positive under tension, against a lattice that in an alloy is interpolated linearly between calculated ones.", "barriers_from_the_first_layer_into_the_second_eV": {"r²SCAN": {"electrons": -2.346, "holes": 0.641}, "HSE06": {"electrons": -2.383, "holes": 0.408}, "dielectric-dependent hybrid": {"electrons": -2.44, "holes": 0.299}, "that hybrid with spin–orbit coupling": {"electrons": -2.589, "holes": 0.511}}, "calculated_alignment": "staggered (type II)", "layers": [{"material": "LaAl₀.₇₅Lu₀.₂₅O₃", "is_an_ordered_model_of_an_alloy": true, "strains_along_the_cell_vectors_in_the_plane_percent": [0.0, 0.0], "principal_strains_in_the_plane_percent": [0.0, 0.0], "strain_along_the_growth_percent": 0.7, "mean_bonds_A": {"Al–O": 1.929, "Lu–O": 2.137}, "warning": "The spin–orbit shift of a valence edge with Lu 4f in it is r²SCAN's, and is too large. In LaLuO₃ the DFT code gives 0.21 eV in r²SCAN, and 0.04 eV in the hybrid itself.", "mean_B_O_B_angles_degrees": {"in the plane": 159.6, "across the plane": 162.0}, "electronic_permittivity_r2scan": 4.43, "share_of_exact_exchange": 0.226, "orbitals_of_the_edges_r2scan": {"valence": {"O 2p": 0.755, "Lu 4f": 0.223, "La 5p": 0.005, "La 5d": 0.006, "La 4f": 0.006}, "conduction": {"O 2s": 0.037, "O 2p": 0.056, "Lu 5d": 0.006, "La 5d": 0.65, "La 4f": 0.25}}, "gap_eV": {"r²SCAN": 4.394, "HSE06": 5.626, "dielectric-dependent hybrid": 6.15, "that hybrid with spin–orbit coupling": 5.942}, "structure_before_relaxing_A": {"symbols": ["O", "O", "O", "O", "O", "O", "O", "O", "O", "O", "O", "O", "Al", "Al", "Al", "Lu", "La", "La", "La", "La"], "cell": [[5.501, 0.0, 0.0], [0.0, 5.501, 0.0], [0.0, 0.0, 7.779]], "positions": [[1.237725, 1.512775, -0.19449], [3.988225, 1.237725, 0.19449], [1.512775, 4.263275, -0.19449], [4.263275, 3.988225, 0.19449], [0.275029, 0.0, 1.94475], [2.475471, 2.7505, 1.94475], [1.237725, 1.512775, 4.08399], [3.988225, 1.237725, 3.69501], [1.512775, 4.263275, 4.08399], [4.263275, 3.988225, 3.69501], [-0.275029, 0.0, 5.83425], [3.025529, 2.7505, 5.83425], [0.0, 0.0, 0.0], [2.7505, 2.7505, 0.0], [0.0, 0.0, 3.8895], [2.7505, 2.7505, 3.8895], [2.7505, 0.0, 1.94475], [0.0, 2.7505, 1.94475], [2.7505, 0.0, 5.83425], [0.0, 2.7505, 5.83425]]}, "structure_after_relaxing_A": {"symbols": ["O", "O", "O", "O", "O", "O", "O", "O", "O", "O", "O", "O", "Al", "Al", "Al", "Lu", "La", "La", "La", "La"], "cell": [[5.501, 0.0, 0.0], [0.0, 5.501, 0.0], [0.000551, 0.065824, 7.833413]], "positions": [[1.406301, 1.397104, 7.592424], [4.169378, 1.404914, 0.1861], [1.332173, 4.16191, 7.647313], [4.09525, 4.16972, 0.240989], [0.312573, 0.083498, 1.905916], [2.455198, 2.733242, 1.805812], [0.970793, 1.617307, 4.143469], [3.927477, 1.010223, 3.70399], [1.574074, 4.556601, 4.129422], [4.530758, 3.949518, 3.689944], [5.188978, -0.017674, 5.927496], [3.046353, 2.833582, 6.027601], [-0.0, -0.0, 0.0], [2.7505, 2.7505, 0.0], [0.000276, 0.032912, 3.916706], [2.750776, 2.783412, 3.916706], [2.749244, -0.015282, 1.873392], [-0.000256, 2.698928, 1.875456], [2.752307, 0.081106, 5.96002], [0.000807, 2.867896, 5.957957]]}}, {"material": "KTaO₃", "is_an_ordered_model_of_an_alloy": false, "strains_along_the_cell_vectors_in_the_plane_percent": [-2.52, -2.52], "principal_strains_in_the_plane_percent": [-2.52, -2.52], "strain_along_the_growth_percent": 0.96, "mean_bonds_A": {"Ta–O": 1.968}, "mean_B_O_B_angles_degrees": {"in the plane": 179.7, "across the plane": 179.9}, "electronic_permittivity_r2scan": 4.85, "share_of_exact_exchange": 0.206, "orbitals_of_the_edges_r2scan": {"valence": {"O 2p": 0.999}, "conduction": {"Ta 5d": 1.0}}, "gap_eV": {"r²SCAN": 2.689, "HSE06": 3.651, "dielectric-dependent hybrid": 4.009, "that hybrid with spin–orbit coupling": 3.865}, "structure_before_relaxing_A": {"symbols": ["O", "O", "O", "O", "O", "O", "O", "O", "O", "O", "O", "O", "Ta", "Ta", "Ta", "Ta", "K", "K", "K", "K"], "cell": [[5.501, 0.0, 0.0], [0.0, 5.501, 0.0], [0.0, 0.0, 8.102964]], "positions": [[1.237725, 1.512775, -0.202584], [3.988225, 1.237725, 0.202584], [1.512775, 4.263275, -0.202584], [4.263275, 3.988225, 0.202584], [0.275036, 0.0, 2.025741], [2.475464, 2.7505, 2.025741], [1.237725, 1.512775, 4.254067], [3.988225, 1.237725, 3.848898], [1.512775, 4.263275, 4.254067], [4.263275, 3.988225, 3.848898], [-0.275036, 0.0, 6.077223], [3.025536, 2.7505, 6.077223], [0.0, 0.0, 0.0], [2.7505, 2.7505, 0.0], [0.0, 0.0, 4.051482], [2.7505, 2.7505, 4.051482], [2.7505, 0.0, 2.025741], [0.0, 2.7505, 2.025741], [2.7505, 0.0, 6.077223], [0.0, 2.7505, 6.077223]]}, "structure_after_relaxing_A": {"symbols": ["O", "O", "O", "O", "O", "O", "O", "O", "O", "O", "O", "O", "Ta", "Ta", "Ta", "Ta", "K", "K", "K", "K"], "cell": [[5.501, 0.0, 0.0], [0.0, 5.501, 0.0], [0.0, 0.0, 8.056356]], "positions": [[1.371563, 1.378936, 8.05542], [4.122063, 1.371564, 0.000936], [1.378937, 4.129436, 8.05542], [4.129437, 4.122064, 0.000936], [0.000998, 4.9e-05, 2.014089], [2.749502, 2.750549, 2.014089], [1.371563, 1.378936, 4.029114], [4.122063, 1.371564, 4.027242], [1.378937, 4.129436, 4.029114], [4.129437, 4.122064, 4.027242], [5.500002, -4.9e-05, 6.042267], [2.751498, 2.750451, 6.042267], [0.0, 0.0, 0.0], [2.7505, 2.7505, 0.0], [0.0, 0.0, 4.028178], [2.7505, 2.7505, 4.028178], [2.750443, -9.2e-05, 2.014089], [5.7e-05, 2.750408, 2.014089], [2.750557, 9.2e-05, 6.042267], [-5.7e-05, 2.750592, 6.042267]]}}], "superlattice": {"thicknesses_A": {"KTaO₃": 22.2, "LaAl₀.₇₅Lu₀.₂₅O₃": 25.5}, "atoms_held": [1, 3, 6, 8, 11, 14, 17, 20, 23, 26, 29, 31, 34, 36, 39, 42, 45, 48, 51, 53, 56, 59, 63, 66, 70, 73, 76, 79, 82, 85, 89, 92, 95, 98, 102, 105, 108, 111, 115, 118], "structure_before_relaxing_A": {"symbols": ["O", "O", "O", "O", "O", "O", "O", "O", "O", "O", "O", "O", "O", "O", "O", "O", "O", "O", "O", "O", "O", "O", "O", "O", "O", "O", "O", "O", "O", "O", "O", "O", "O", "Ta", "Ta", "Ta", "Ta", "Ta", "Ta", "Ta", "Ta", "Ta", "Ta", "Ta", "K", "K", "K", "K", "K", "K", "K", "K", "K", "K", "K", "O", "O", "O", "O", "O", "O", "O", "O", "O", "O", "O", "O", "O", "O", "O", "O", "O", "O", "O", "O", "O", "O", "O", "O", "O", "O", "O", "O", "O", "O", "O", "O", "O", "O", "O", "O", "O", "O", "O", "Al", "Al", "Al", "Al", "Al", "Al", "Al", "Al", "Al", "Al", "Lu", "Lu", "Lu", "La", "La", "La", "La", "La", "La", "La", "La", "La", "La", "La", "La", "La"], "cell": [[5.501, 0.0, 0.0], [0.0, 5.501, 0.0], [0.001791, 0.213928, 47.613571]], "positions": [[1.373354, 1.592864, 47.612635], [1.371563, 1.378936, 8.05542], [1.371563, 1.378936, 16.111776], [4.122063, 1.371564, 8.057292], [4.122063, 1.371564, 16.113648], [1.380728, 4.343364, 47.612635], [1.378937, 4.129436, 8.05542], [1.378937, 4.129436, 16.111776], [4.129437, 4.122064, 8.057292], [4.129437, 4.122064, 16.113648], [0.000998, 5.501049, 2.014089], [0.000998, 5.501049, 10.070445], [0.000998, 5.501049, 18.126801], [2.749502, 2.750549, 2.014089], [2.749502, 2.750549, 10.070445], [2.749502, 2.750549, 18.126801], [1.371563, 1.378936, 4.029114], [1.371563, 1.378936, 12.08547], [1.371563, 1.378936, 20.141826], [4.122063, 1.371564, 4.027242], [4.122063, 1.371564, 12.083598], [4.122063, 1.371564, 20.139954], [1.378937, 4.129436, 4.029114], [1.378937, 4.129436, 12.08547], [1.378937, 4.129436, 20.141826], [4.129437, 4.122064, 4.027242], [4.129437, 4.122064, 12.083598], [4.129437, 4.122064, 20.139954], [5.500002, 5.500951, 6.042267], [5.500002, 5.500951, 14.098623], [2.751498, 2.750451, 6.042267], [2.751498, 2.750451, 14.098623], [2.751498, 2.750451, 22.154979], [0.0, 0.0, -0.0], [5.501, 5.501, 8.056356], [5.501, 5.501, 16.112712], [2.7505, 2.7505, 8.056356], [2.7505, 2.7505, 16.112712], [5.501, 5.501, 4.028178], [5.501, 5.501, 12.084534], [5.501, 5.501, 20.14089], [2.7505, 2.7505, 4.028178], [2.7505, 2.7505, 12.084534], [2.7505, 2.7505, 20.14089], [2.750443, 5.500908, 2.014089], [2.750443, 5.500908, 10.070445], [2.750443, 5.500908, 18.126801], [5.501057, 2.750408, 2.014089], [5.501057, 2.750408, 10.070445], [5.501057, 2.750408, 18.126801], [2.750557, 5.501092, 6.042267], [2.750557, 5.501092, 14.098623], [5.500943, 2.750592, 6.042267], [5.500943, 2.750592, 14.098623], [5.500943, 2.750592, 22.154979], [1.405888, 1.347736, 23.872343], [1.406439, 1.41356, 31.705756], [1.40699, 1.479384, 39.539169], [4.169516, 1.42137, 24.299432], [4.170067, 1.487194, 32.132845], [4.170618, 1.553018, 39.966258], [4.169378, 1.404914, 0.1861], [1.33176, 4.112542, 23.927232], [1.332311, 4.178366, 31.760645], [1.332862, 4.24419, 39.594058], [4.095388, 4.186176, 24.354321], [4.095939, 4.252, 32.187734], [4.09649, 4.317824, 40.021147], [4.09525, 4.16972, 0.240989], [0.312711, 5.600954, 26.019248], [0.313262, 0.165778, 33.852661], [0.313813, 0.231602, 41.686074], [2.455336, 2.749698, 25.919144], [2.455887, 2.815522, 33.752557], [2.456438, 2.881346, 41.58597], [0.970931, 1.633763, 28.256801], [0.971482, 1.699587, 36.090214], [0.972033, 1.765411, 43.923627], [3.927615, 1.026679, 27.817322], [3.928166, 1.092503, 35.650735], [3.928717, 1.158327, 43.484148], [1.574212, 4.573057, 28.242754], [1.574763, 4.638881, 36.076167], [1.575314, 4.704705, 43.90958], [4.530896, 3.965974, 27.803276], [4.531447, 4.031798, 35.636689], [4.531998, 4.097622, 43.470102], [5.188565, 5.433958, 22.207415], [5.189116, 5.499782, 30.040828], [5.189667, 5.565606, 37.874241], [5.190218, 5.63143, 45.707654], [3.046491, 2.850038, 30.140933], [3.047042, 2.915862, 37.974346], [3.047593, 2.981686, 45.807759], [5.501138, 5.517456, 24.113332], [5.501689, 5.58328, 31.946745], [5.50224, 5.649104, 39.780158], [2.750638, 2.766956, 24.113332], [2.751189, 2.83278, 31.946745], [2.75174, 2.898604, 39.780158], [2.7505, 2.7505, 0.0], [5.501414, 5.550368, 28.030038], [5.501965, 5.616192, 35.863451], [5.502516, 5.682016, 43.696864], [2.750914, 2.799868, 28.030038], [2.751465, 2.865692, 35.863451], [2.752016, 2.931516, 43.696864], [2.749382, 5.502174, 25.986724], [2.749933, 5.567998, 33.820137], [2.750484, 5.633822, 41.65355], [5.500882, 2.715384, 25.988788], [5.501433, 2.781208, 33.822201], [5.501984, 2.847032, 41.655614], [2.751894, 5.532738, 22.239939], [2.752445, 5.598562, 30.073352], [2.752996, 5.664386, 37.906765], [2.753547, 0.22921, 45.740178], [5.501945, 2.884352, 30.071289], [0.001496, 2.950176, 37.904702], [0.002047, 3.016, 45.738115]]}, "structure_after_relaxing_A": {"symbols": ["O", "O", "O", "O", "O", "O", "O", "O", "O", "O", "O", "O", "O", "O", "O", "O", "O", "O", "O", "O", "O", "O", "O", "O", "O", "O", "O", "O", "O", "O", "O", "O", "O", "Ta", "Ta", "Ta", "Ta", "Ta", "Ta", "Ta", "Ta", "Ta", "Ta", "Ta", "K", "K", "K", "K", "K", "K", "K", "K", "K", "K", "K", "O", "O", "O", "O", "O", "O", "O", "O", "O", "O", "O", "O", "O", "O", "O", "O", "O", "O", "O", "O", "O", "O", "O", "O", "O", "O", "O", "O", "O", "O", "O", "O", "O", "O", "O", "O", "O", "O", "O", "Al", "Al", "Al", "Al", "Al", "Al", "Al", "Al", "Al", "Al", "Lu", "Lu", "Lu", "La", "La", "La", "La", "La", "La", "La", "La", "La", "La", "La", "La", "La"], "cell": [[5.501, 0.0, 0.0], [0.0, 5.501, 0.0], [0.001791, 0.213928, 47.613571]], "positions": [[1.433628, 1.566537, 47.433895], [1.371563, 1.378936, 8.05542], [1.387976, 1.366221, 16.109162], [4.122063, 1.371564, 8.057292], [4.136993, 1.391242, 16.127461], [1.368672, 4.289535, 47.454065], [1.378937, 4.129436, 8.05542], [1.362861, 4.116393, 16.117632], [4.129437, 4.122064, 8.057292], [4.113673, 4.139819, 16.122355], [0.065186, 5.503295, 2.028699], [0.000998, 5.501049, 10.070445], [0.014288, 5.513012, 18.141887], [2.704637, 2.740926, 2.006214], [2.749502, 2.750549, 10.070445], [2.730455, 2.757599, 18.145427], [1.370738, 1.373405, 4.051057], [1.371563, 1.378936, 12.08547], [1.215859, 1.544908, 20.191173], [4.130844, 1.367072, 4.009167], [4.122063, 1.371564, 12.083598], [3.909309, 1.175414, 20.205036], [1.37776, 4.132373, 4.046218], [1.378937, 4.129436, 12.08547], [1.5824, 4.347031, 20.266116], [4.136115, 4.126439, 4.005266], [4.129437, 4.122064, 12.083598], [4.291246, 3.969882, 20.113235], [5.492129, 5.499112, 6.05081], [5.500002, 5.500951, 14.098623], [2.760768, 2.750544, 6.054135], [2.751498, 2.750451, 14.098623], [2.816163, 2.785617, 22.133586], [-0.020373, -0.000967, 0.122864], [5.501, 5.501, 8.056356], [5.501284, 5.504321, 16.117699], [2.7505, 2.7505, 8.056356], [2.748676, 2.753534, 16.10741], [5.506045, 5.500201, 4.09836], [5.501, 5.501, 12.084534], [5.499129, 5.513781, 20.182044], [2.748603, 2.748975, 3.942984], [2.7505, 2.7505, 12.084534], [2.759616, 2.764606, 20.16577], [2.756387, 5.502552, 2.012466], [2.750443, 5.500908, 10.070445], [2.751057, 5.504899, 18.109874], [5.50026, 2.752631, 2.012559], [5.501057, 2.750408, 10.070445], [5.502215, 2.752984, 18.102694], [2.752049, 5.500434, 6.043549], [2.750557, 5.501092, 14.098623], [5.501384, 2.749932, 6.043498], [5.500943, 2.750592, 14.098623], [5.505438, 2.76783, 22.27005], [1.471175, 1.300324, 23.982415], [1.406439, 1.41356, 31.705756], [1.416487, 1.469601, 39.552753], [4.129355, 1.381045, 24.191917], [4.170067, 1.487194, 32.132845], [4.18579, 1.569617, 39.957159], [4.166448, 1.43392, 0.007826], [1.390063, 4.165887, 24.042241], [1.332311, 4.178366, 31.760645], [1.32184, 4.236341, 39.608944], [4.075448, 4.215921, 24.213535], [4.095939, 4.252, 32.187734], [4.083607, 4.334079, 40.015302], [4.071586, 4.153256, 0.035165], [0.212531, 5.621252, 26.019044], [0.313262, 0.165778, 33.852661], [0.284202, 0.226239, 41.682549], [2.549879, 2.750218, 25.90236], [2.455887, 2.815522, 33.752557], [2.47699, 2.874532, 41.581683], [0.953128, 1.643204, 28.205518], [0.971482, 1.699587, 36.090214], [0.953321, 1.791659, 43.867749], [3.886836, 0.993067, 27.883404], [3.928166, 1.092503, 35.650735], [3.918207, 1.141123, 43.517423], [1.577019, 4.582278, 28.204858], [1.574763, 4.638881, 36.076167], [1.615912, 4.73906, 43.845613], [4.551297, 3.93756, 27.787969], [4.531447, 4.031798, 35.636689], [4.557941, 4.083148, 43.504821], [5.404697, 5.504121, 22.130534], [5.204547, 5.491506, 30.038822], [5.189667, 5.565606, 37.874241], [5.303166, 5.644089, 45.650986], [3.038826, 2.861951, 30.135952], [3.047042, 2.915862, 37.974346], [2.953246, 2.962745, 45.802663], [5.535906, 5.519939, 24.125521], [5.501689, 5.58328, 31.946745], [5.496424, 5.653882, 39.773269], [2.72988, 2.762814, 24.06672], [2.751189, 2.83278, 31.946745], [2.75819, 2.902512, 39.77754], [2.771157, 2.753634, 0.09449], [5.4857, 5.549189, 28.016713], [5.501965, 5.616192, 35.863451], [5.520707, 5.685394, 43.644974], [2.753199, 2.797888, 28.015685], [2.751465, 2.865692, 35.863451], [2.75454, 2.93387, 43.695967], [2.739476, 5.506578, 26.000425], [2.749933, 5.567998, 33.820137], [2.746298, 5.649156, 41.64555], [5.506832, 2.730892, 25.906968], [5.501433, 2.781208, 33.822201], [5.513378, 2.865262, 41.642769], [2.778501, 5.510368, 22.436264], [2.752299, 5.593731, 30.062983], [2.752996, 5.664386, 37.906765], [2.763481, 0.22339, 45.722288], [5.502094, 2.88143, 30.046875], [0.001496, 2.950176, 37.904702], [-0.011228, 2.994606, 45.721143]]}}, "run_times": ["r²SCAN relaxation of a strained layer in the DFT code, 4 runs (20 atoms): 31 to 70 s each on 16 vCPUs (AMD EPYC, Intel Xeon).", "r²SCAN bands and permittivity of a strained layer in the DFT code, 2 runs (20 atoms): 112 to 153 s each on 16 vCPUs (Intel Xeon).", "r²SCAN, HSE06, dielectric-dependent hybrid and spin–orbit levels of a strained layer in the DFT code, 2 runs (20 atoms): 143 to 200 s each on 16 vCPUs (AMD EPYC, Intel Xeon).", "r²SCAN relaxation of the superlattice (120 atoms): 301 s on 16 vCPUs (Intel Xeon)."]}